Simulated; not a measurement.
{"formula": "Ce2Ni3BeSi4", "space_group": "P-4m2", "property": "electric field gradients and quadrupole couplings", "method": {"name": "r²SCAN", "program": "our DFT code", "known_error": "In our tests on 74 crystals, 83 quadrupole couplings of various elements lay typically 10% from the measured ones, and within 25% four times in five, though small ones can be far off."}, "notes": ["The gradients are for atoms at rest. Vzz is the tensor's principal value of largest size. A coupling is the size of eQVzz/h, for the isotope's tabulated quadrupole moment Q (Stone, IAEA, INDC(NDS)-0833, 2021). A site's number counts its element's sites in the structure's order.", "Spin–orbit coupling is left out, which can move the gradients at and beside Ce. In our tests it moved some heavy elements' by next to nothing, and Bi's in Bi₂Se₃ by over half.", "The remaining notes are on the crystal's structure and ground state.", "r²SCAN leaves the 4f electron of trivalent Ce at the Fermi level, which can make an insulator a metal. A partly filled 4f shell has several states in r²SCAN, and a calculation can end in one that is up to 0.1 eV per atom above the lowest."], "caution": "Some of these results are doubtful; see the notes after them.", "values": {"sites": {"Ce": {"Vzz_1e21_V_per_m2": null}, "Ni1": {"Vzz_1e21_V_per_m2": -1.72, "asymmetry": 0.0, "isotope": "61Ni", "quadrupole_coupling_size_MHz": 6.75, "highest_NQR_line_MHz": 3.38}, "Ni2": {"Vzz_1e21_V_per_m2": 0.51, "asymmetry": 0.97, "isotope": "61Ni", "quadrupole_coupling_size_MHz": 1.99, "highest_NQR_line_MHz": 1.14}, "Be": {"Vzz_1e21_V_per_m2": -0.26, "asymmetry": 0.0, "Vzz_axis": "along c", "isotope": "9Be", "quadrupole_coupling_size_MHz": 0.335, "highest_NQR_line_MHz": 0.168}, "Si1": {"Vzz_1e21_V_per_m2": -3.93, "asymmetry": 0.0}, "Si2": {"Vzz_1e21_V_per_m2": -4.05, "asymmetry": 0.0}, "Si3": {"Vzz_1e21_V_per_m2": -1.24, "asymmetry": 0.17}}}, "structure": {"cell": {"a": 3.984, "c": 9.482}, "sites": [["Ce", "2g", 0, 0.5, 0.2483], ["Ni", "1a", 0, 0, 0], ["Ni", "2g", 0, 0.5, 0.6238], ["Be", "1b", 0.5, 0.5, 0], ["Si", "1c", 0.5, 0.5, 0.5], ["Si", "1d", 0, 0, 0.5], ["Si", "2g", 0, 0.5, 0.8704]], "relaxed_in": "r²SCAN", "starting_structure": "a calculated one from the Alexandria database"}, "ground_state": {"method": "r²SCAN", "program": "our DFT code", "energy_above_hull_meV_per_atom": 11, "magnetic_order": "none"}, "notes_on_the_results": {"notes": ["In 10²¹ V/m², Vzz comes out as +7.17 (asymmetry 0.44) at Ce. That isn't given as a value, since the f shell may be partly filled, and this calculation can't be relied on for which of its orbitals are filled.", "The gradient at Ni1 and Ni2 is less sure than the known error says. In our repeats of gradients over 0.3 × 10²¹ V/m² that passed our other checks, our DFT code's and VASP's sizes differed by over a quarter at 17 of 48 sites of Ni and 12 of 44 of Ir, against 4% of all others.", "At Ni1, Ni2, Si1, Si2 and Si3, a coarser mesh of k-points may change the gradient by up to a quarter, or by 0.04 × 10²¹ V/m² where it is small.", "Where the asymmetry is near 1, Vzz's sign and axis say little."]}, "run_times": {"this_property": ["Our DFT code, r²SCAN single point with electric field gradients (10 atoms, 2,700 k-points): 3.7 min on 16 vCPUs (Intel Xeon).", "Our DFT code, r²SCAN single point with electric field gradients (10 atoms, 1,280 k-points): 2.5 min on 4 vCPUs (Intel Xeon).", "Together these used 69 vCPU-minutes."]}}